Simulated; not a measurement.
{"material": "amorphous SiO₂/largely crystalline HfO₂ with an oxide layer of 75% Tb and 25% Y", "family": "dipole layers between amorphous silica and largely crystalline hafnia", "design": {"dopant": "Tb", "codopant": "Y", "share": 25}, "added_cations_1e14_per_cm2": {"Tb": 5.44, "Y": 1.81}, "method": "Learned potentials made this structure. NEP89 quenched the two films, and PET-MAD relaxed them, and then, with every mass set to 25 u, melted the middle of the stack at 5000 K, held it at 3200 K for 4.5 ps, cooled it to 1400 K in 9 ps and then to 100 K, and relaxed it. r²SCAN in our DFT code at 500 eV (PAW, Γ point, dipole correction) then relaxed it for up to 12 steps, towards 0.12 eV/Å. Atoms tagged 0 stayed where the potentials put them, and those tagged 2 moved as one body. The undoped stacks' and crystalline oxides' values were calculated beforehand in our DFT code, with the same PAW files. A threshold shift is the vacuum step of a blank, which is the same stack with a layer of HfO₂, less this stack's. The learned potential is poor for open 4f shells, so it melted Y in place of Tb, and only the DFT relaxation tells the two apart. There Tb is trivalent, with its 4f electrons held in the core, so their levels are left out of the gap.", "check_against_measurements": "This method missed its check: for six elements, differences between mean shifts were 0.32 V off, where 0.25 was allowed and predicting no change gives 0.44. That supports a large change's direction, and not its size. The other quantities are unchecked. No measured shift was compared for Tb. Measured with Y alone, in other stacks: −0.14 V for 0.1 nm of its oxide, and −0.22 V for 0.7 nm (Zheng et al., IEEE Transactions on Electron Devices, 2022).", "limits": "There is no silicon channel, gate metal or fixed charge, and the layer was put at the interface by hand. The potentials have no explicit long-range electrostatics. PET-MAD's energies favour large dipoles more than r²SCAN's do, so it probably exaggerates differences between layers. The slab's free faces can set its gap. The melt's height is fixed by an assumed volume for each oxide, which the added thickness mostly repeats.", "note": "This is one small glass. Its step scatters from glass to glass by 0.6 to 1.2 V, depending on the layer, so only the mean of many is a prediction. A state's shares are as our DFT code divides it among the atoms, and another division would give other shares.", "caution": "Some of these results are doubtful; see the notes after them.", "zero_of_the_shifts": "The blank only adds HfO₂ to HfO₂, which should shift nothing, yet its vacuum step lies 0.26 ± 0.05 V from that of the stack with no layer, for an unknown cause. So the zero of these shifts is unsure by about that much, and those from the blank were mostly more negative than the measured ones.", "threshold_shift_of_all_cells_V": {"mean": -0.45, "standard_error": 0.07, "cells": 126, "mean_from_the_stack_with_no_layer": -0.193}, "r2SCAN": {"vacuum_step_hafnia_less_silica_eV": -0.157, "slab_gap_eV": 4.102, "highest_filled_state_shares": {"Si": 0.01, "O": 0.94, "Hf": 0.0, "Tb": 0.05, "Y": 0.0}, "lowest_empty_state_shares": {"Si": 0.22, "O": 0.67, "Hf": 0.01, "Tb": 0.05, "Y": 0.05}, "threshold_shift_V": -1.926, "largest_force_left_eV_per_angstrom": 0.1, "dopants": {"Tb": {"effective_coordination_number": 4.4, "oxygen_bond_angstrom": 2.203, "share_of_its_oxygens_on_Si": 0.5, "share_of_its_oxygens_on_Hf": 0.45}, "Y": {"effective_coordination_number": 5.09, "oxygen_bond_angstrom": 2.211, "share_of_its_oxygens_on_Si": 0.75, "share_of_its_oxygens_on_Hf": 0.25}}, "Si_O_Si_bridges": 41, "oxygens_on_one_Si": 13, "O_O_bonds": 0}, "structure_from_the_learned_potentials": {"cell_angstrom": [10.5, 10.5, 29.0], "elements": "Si Si Si O O Si O Si O O O O O Si O Si O Si O O O Si O O Si O O O O O Si Si Si O Si Si O Si O O O O Si O Si O O O O O Si Si O O O Si Si O O O Si O O Si O O O O O O O O Hf O O O Hf O O O O O O O O O O O Hf Hf O O O O Hf O Hf Hf Hf Hf Hf O O O O Hf O Hf O Hf Hf O O O O Hf O O Hf O Hf Hf Hf O O Hf Hf O Hf Hf O O O O Hf O O O O O O O O O O Tb Tb Tb O O O O O O O Y Tb O Y O Tb Tb O O", "tags": "10000010011110101010001000001111110011000001101000111111111011110110100012221221221222211111122111212121121212221121112221122111221221211122122111111111111111111111", "positions_angstrom": [[4.853, 6.153, 11.739], [4.351, 6.326, 8.838], [2.448, 8.462, 7.99], [2.838, 4.144, 6.15], [7.627, 9.33, 5.292], [5.653, 1.527, 7.739], [5.296, 0.629, 9.029], [7.677, 0.293, 5.986], [6.146, 0.677, 6.42], [4.007, 5.423, 12.992], [7.936, 8.78, 13.895], [3.896, 6.313, 10.406], [4.983, 7.652, 12.393], [7.079, 5.138, 6.092], [7.65, 9.876, 11.412], [1.261, 4.443, 6.399], [0.349, 5.984, 10.244], [0.442, 7.311, 6.34], [3.938, 9.643, 10.897], [1.574, 8.473, 6.606], [0.241, 3.421, 5.598], [9.214, 2.897, 5.914], [1.479, 4.999, 12.439], [8.537, 1.519, 5.255], [8.112, 7.9, 5.922], [5.745, 7.101, 8.68], [7.882, 7.853, 7.543], [10.353, 6.924, 7.791], [9.27, 3.981, 9.781], [10.132, 10.459, 11.897], [10.047, 7.334, 9.345], [9.048, 10.177, 10.687], [0.381, 6.08, 12.028], [0.827, 7.562, 12.342], [7.291, 6.694, 8.532], [4.309, 4.074, 6.828], [5.638, 10.043, 13.012], [7.265, 9.926, 13.006], [3.362, 9.729, 8.338], [4.557, 2.524, 7.14], [8.149, 4.062, 5.53], [8.451, 0.153, 7.404], [8.473, 1.536, 8.272], [9.727, 8.825, 10.04], [3.912, 0.096, 9.564], [7.405, 5.312, 7.684], [1.458, 8.309, 9.312], [3.285, 7.091, 7.904], [7.002, 2.208, 8.342], [9.685, 7.836, 5.488], [4.429, 9.173, 12.448], [2.817, 4.25, 12.961], [8.464, 6.712, 9.668], [6.224, 5.493, 11.359], [1.198, 3.233, 10.283], [0.382, 1.013, 12.985], [2.276, 2.273, 10.981], [9.035, 0.952, 9.699], [1.759, 1.089, 12.014], [4.376, 4.826, 8.262], [7.163, 2.357, 13.516], [9.447, 5.75, 12.658], [3.294, 3.22, 11.777], [0.274, 4.284, 9.475], [0.984, 4.418, 8.019], [2.935, 1.347, 9.828], [3.051, 9.286, 13.251], [9.368, 2.627, 7.512], [8.124, 3.52, 14.128], [7.318, 6.586, 5.357], [1.026, 5.926, 5.762], [5.529, 4.662, 5.902], [1.221, 9.965, 19.591], [3.782, 6.487, 21.922], [6.269, 1.24, 23.681], [3.782, 9.986, 21.924], [6.402, 2.821, 19.542], [6.311, 6.487, 21.724], [1.064, 6.483, 21.745], [7.652, 8.33, 19.75], [6.268, 4.738, 23.679], [3.47, 1.233, 23.742], [5.095, 1.223, 20.045], [8.709, 8.234, 23.745], [1.024, 4.733, 23.702], [6.269, 8.243, 23.674], [9.038, 2.98, 21.93], [9.133, 8.049, 16.324], [6.501, 9.994, 19.506], [3.812, 8.25, 18.248], [5.126, 8.259, 20.064], [0.097, 2.99, 18.0], [2.832, 3.054, 18.086], [6.311, 9.994, 21.72], [2.321, 6.484, 23.325], [9.128, 1.528, 16.367], [1.37, 6.503, 19.667], [9.462, 4.813, 18.132], [10.156, 1.231, 22.225], [9.146, 1.35, 18.407], [7.562, 9.985, 23.309], [2.433, 8.29, 19.818], [1.065, 9.985, 21.744], [5.428, 4.719, 19.904], [2.726, 6.445, 18.12], [2.32, 2.982, 23.324], [0.053, 6.601, 18.17], [10.153, 4.731, 22.227], [7.836, 10.054, 17.814], [7.562, 6.484, 23.312], [2.32, 9.984, 23.325], [9.038, 9.982, 21.928], [10.402, 8.255, 20.107], [2.394, 1.177, 19.762], [6.313, 2.983, 21.722], [1.378, 3.01, 19.6], [2.502, 4.738, 19.934], [7.63, 1.176, 19.788], [7.561, 2.981, 23.311], [3.469, 8.234, 23.741], [4.9, 4.736, 22.206], [3.905, 4.824, 18.337], [6.434, 6.661, 19.602], [1.066, 2.978, 21.743], [3.784, 2.985, 21.926], [9.173, 8.174, 18.363], [3.791, 1.139, 18.273], [5.231, 6.673, 18.035], [4.899, 8.238, 22.203], [4.901, 1.236, 22.205], [6.592, 6.31, 14.94], [1.025, 8.235, 23.702], [8.708, 4.731, 23.743], [2.456, 9.911, 17.87], [10.154, 8.234, 22.227], [8.08, 3.33, 18.578], [10.403, 1.287, 20.069], [4.169, 4.87, 16.354], [1.025, 1.236, 23.702], [8.711, 1.23, 23.744], [5.302, 2.674, 17.871], [9.039, 6.483, 21.933], [3.468, 4.735, 23.74], [5.052, 9.963, 18.118], [5.712, 2.392, 14.148], [4.62, 6.539, 15.17], [2.457, 9.895, 15.53], [8.046, 4.347, 11.54], [7.213, 2.471, 11.915], [10.295, 10.001, 18.139], [0.579, 0.169, 14.354], [8.028, 6.196, 18.501], [2.586, 3.552, 14.354], [3.531, 1.037, 16.197], [9.568, 4.982, 16.124], [1.56, 9.214, 11.392], [9.996, 3.092, 15.209], [7.78, 0.776, 13.819], [4.341, 2.89, 15.588], [10.432, 4.723, 20.04], [8.659, 10.045, 15.694], [8.571, 6.553, 14.787], [10.352, 2.471, 13.132], [3.686, 8.247, 16.141]]}, "structure_after_r2SCAN": {"cell_angstrom": [10.5, 10.5, 29.0], "elements": "Si Si Si O O Si O Si O O O O O Si O Si O Si O O O Si O O Si O O O O O Si Si Si O Si Si O Si O O O O Si O Si O O O O O Si Si O O O Si Si O O O Si O O Si O O O O O O O O Hf O O O Hf O O O O O O O O O O O Hf Hf O O O O Hf O Hf Hf Hf Hf Hf O O O O Hf O Hf O Hf Hf O O O O Hf O O Hf O Hf Hf Hf O O Hf Hf O Hf Hf O O O O Hf O O O O O O O O O O Tb Tb Tb O O O O O O O Y Tb O Y O Tb Tb O O", "tags": "10000010011110101010001000001111110011000001101000111111111011110110100012221221221222211111122111212121121212221121112221122111221221211122122111111111111111111111", "positions_angstrom": [[4.847, 6.201, 11.778], [4.351, 6.326, 8.838], [2.448, 8.462, 7.99], [2.838, 4.144, 6.15], [7.627, 9.33, 5.292], [5.653, 1.527, 7.739], [5.298, 0.625, 9.025], [7.677, 0.293, 5.986], [6.146, 0.677, 6.42], [4.088, 5.327, 12.974], [7.909, 8.941, 13.674], [3.922, 6.311, 10.411], [4.715, 7.678, 12.52], [7.079, 5.138, 6.092], [7.523, 9.898, 11.196], [1.261, 4.443, 6.399], [0.333, 6.025, 10.207], [0.442, 7.311, 6.34], [3.9, 9.613, 10.839], [1.574, 8.473, 6.606], [0.241, 3.421, 5.598], [9.214, 2.897, 5.914], [1.593, 5.146, 12.271], [8.537, 1.519, 5.255], [8.112, 7.9, 5.922], [5.745, 7.101, 8.68], [7.882, 7.853, 7.543], [10.353, 6.924, 7.791], [9.244, 4.018, 9.716], [10.006, 10.469, 11.846], [10.031, 7.34, 9.327], [8.983, 10.174, 10.597], [0.405, 6.148, 11.97], [0.758, 7.66, 12.273], [7.291, 6.694, 8.532], [4.309, 4.074, 6.828], [5.546, 10.083, 12.894], [7.163, 10.026, 12.793], [3.362, 9.729, 8.338], [4.557, 2.524, 7.14], [8.149, 4.062, 5.53], [8.451, 0.153, 7.404], [8.473, 1.536, 8.272], [9.71, 8.854, 9.962], [3.906, 0.103, 9.548], [7.405, 5.312, 7.684], [1.447, 8.318, 9.293], [3.285, 7.091, 7.904], [7.002, 2.208, 8.342], [9.685, 7.836, 5.488], [4.287, 9.237, 12.426], [2.815, 4.273, 12.854], [8.462, 6.728, 9.662], [6.303, 5.756, 11.397], [1.179, 3.258, 10.222], [0.17, 1.201, 12.783], [2.246, 2.302, 10.914], [9.076, 0.986, 9.671], [1.613, 1.17, 11.929], [4.376, 4.826, 8.262], [6.919, 2.429, 13.214], [9.519, 5.736, 12.638], [3.293, 3.228, 11.68], [0.247, 4.315, 9.454], [0.984, 4.418, 8.019], [2.901, 1.329, 9.798], [2.89, 9.5, 13.148], [9.368, 2.627, 7.512], [7.894, 3.626, 13.749], [7.318, 6.586, 5.357], [1.026, 5.926, 5.762], [5.529, 4.662, 5.902], [1.039, 10.314, 19.287], [3.613, 6.831, 21.607], [6.1, 1.584, 23.366], [3.613, 10.33, 21.608], [6.256, 3.172, 19.257], [6.142, 6.831, 21.409], [0.895, 6.827, 21.43], [7.482, 8.64, 19.465], [6.099, 5.082, 23.363], [3.3, 1.577, 23.427], [4.949, 1.574, 19.75], [8.54, 8.579, 23.429], [0.854, 5.077, 23.386], [6.1, 8.587, 23.359], [8.869, 3.324, 21.615], [9.085, 8.342, 16.061], [6.371, 10.321, 19.21], [3.666, 8.601, 18.008], [4.966, 8.56, 19.739], [-0.061, 3.3, 17.694], [2.677, 3.362, 17.835], [6.142, 10.338, 21.405], [2.152, 6.828, 23.01], [8.843, 1.918, 16.075], [1.217, 6.842, 19.365], [9.313, 5.132, 17.826], [9.987, 1.576, 21.909], [8.977, 1.698, 18.092], [7.393, 10.329, 22.994], [2.256, 8.635, 19.55], [0.896, 10.329, 21.429], [5.263, 5.072, 19.589], [2.603, 6.801, 17.853], [2.151, 3.326, 23.009], [-0.088, 6.911, 17.869], [9.984, 5.076, 21.912], [7.731, 10.327, 17.543], [7.392, 6.828, 22.996], [2.151, 10.328, 23.01], [8.869, 10.327, 21.613], [10.227, 8.624, 19.775], [2.225, 1.509, 19.512], [6.144, 3.327, 21.407], [1.202, 3.334, 19.306], [2.33, 5.073, 19.634], [7.468, 1.517, 19.458], [7.392, 3.325, 22.996], [3.3, 8.578, 23.426], [4.731, 5.08, 21.89], [3.721, 5.134, 18.063], [6.274, 6.981, 19.268], [0.897, 3.322, 21.427], [3.615, 3.329, 21.611], [9.011, 8.494, 18.083], [3.643, 1.47, 18.049], [5.111, 7.008, 17.638], [4.73, 8.582, 21.888], [4.732, 1.58, 21.889], [6.573, 6.452, 14.767], [0.856, 8.579, 23.387], [8.538, 5.075, 23.427], [2.336, 10.25, 17.648], [9.985, 8.578, 21.912], [7.917, 3.691, 18.3], [10.228, 1.612, 19.752], [3.89, 5.141, 16.079], [0.856, 1.58, 23.386], [8.542, 1.575, 23.428], [5.151, 3.03, 17.594], [8.87, 6.828, 21.617], [3.299, 5.08, 23.424], [4.922, 10.309, 17.847], [5.521, 2.375, 13.937], [4.624, 6.871, 15.153], [2.27, 10.23, 15.372], [8.021, 4.39, 11.505], [6.901, 2.574, 11.619], [10.187, 10.373, 17.735], [0.294, 0.542, 14.26], [7.886, 6.54, 18.189], [2.402, 3.537, 14.183], [3.401, 1.351, 15.988], [9.423, 5.227, 15.821], [1.472, 9.316, 11.308], [9.828, 3.363, 14.855], [7.673, 0.919, 13.504], [4.284, 3.155, 15.399], [10.263, 5.049, 19.728], [8.684, 10.352, 15.419], [8.534, 6.847, 14.541], [10.104, 2.654, 12.711], [3.583, 8.64, 15.921]]}, "notes_on_the_results": {"known_limit": "Where our DFT code holds a lanthanide's 4f shell in the core, it uses pslibrary's PAW files with an added f projector. That projector was set by agreement with VASP, so a repeat in VASP isn't wholly independent. "}, "run_times": ["melt and quench of 2 cells with the learned potential PET-MAD, 64 runs (164 atoms): 2,499 to 4,549 s each on 4 vCPUs (AMD EPYC, Intel Xeon).", "r²SCAN relaxation in our DFT code, 127 runs (164 atoms): 147 to 1,082 s each on 16 vCPUs (AMD EPYC, Intel Xeon).", "HSE06 single point in our DFT code, 4 runs (164 atoms): 562 to 1,181 s each on 16 vCPUs (AMD EPYC, Intel Xeon)."]}